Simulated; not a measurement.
{"material": "amorphous Si₁₅Ge₁₂Te₃₈Se₃₅", "nominal_atomic_percent": {"Ge": 12.0, "Se": 35.0, "Si": 15.0, "Te": 38.0}, "how_its_cells_were_made": "A learned potential (a NEP) cooled 6 melts of about 100 atoms (starting temperature 1200 K) at 0.7 K/ps, under 0.3 GPa, and another, PET-MAD, annealed them. VASP, in r²SCAN+rVV10 without spin, then relaxed each glass's atoms and volume at 0 K. The melts were cooled under a load, which was chosen to bring six trial glasses near their measured densities. So fast a quench leaves more disorder than a real glass has, and the composition may really crystallise or unmix.", "cell": "Number 4 of 6. One cell's values scatter about the glass's.", "atoms_in_the_cell": {"Ge": 12, "Se": 35, "Si": 15, "Te": 38}, "structure": {"method": "A learned potential's quench, last relaxed in r²SCAN+rVV10 by our DFT code.", "cubic_cell_side_angstrom": 15.061, "positions_angstrom": {"Ge": [[7.72, 14.67, 14.15], [8.89, 2.47, 14.19], [13.55, 14.65, 9.01], [3.41, 9.17, 4.78], [1.28, 2.06, 8.8], [2.57, 7.41, 1.57], [4.79, 11.46, 7.24], [11.5, 11.67, 8.52], [14.6, 10.96, 13.94], [3.33, 7.74, 9.9], [11.91, 12.25, 0.68], [10.27, 0.19, 7.45]], "Se": [[8.58, 0.15, 9.15], [14.03, 3.95, 11.73], [6.29, 4.94, 10.72], [13.31, 7.07, 5.43], [3.35, 2.78, 9.75], [8.75, 7.29, 11.69], [10.22, 5.38, 5.09], [10.01, 7.26, 14.95], [7.57, 6.74, 2.32], [2.08, 7.18, 5.02], [13.85, 2.63, 0.22], [6.63, 1.73, 14.12], [9.99, 0.38, 14.12], [2.16, 6.11, 11.26], [6.9, 14.52, 5.81], [9.13, 10.19, 2.35], [13.73, 13.13, 14.54], [11.2, 6.85, 8.52], [6.7, 2.65, 3.88], [12.29, 13.09, 10.27], [5.82, 6.1, 5.19], [3.92, 6.15, 8.22], [6.99, 9.61, 14.73], [6.77, 3.01, 7.39], [12.41, 5.66, 2.1], [9.53, 3.62, 1.12], [3.43, 3.66, 5.68], [6.78, 5.29, 14.25], [0.52, 4.28, 8.27], [7.03, 11.77, 8.1], [7.46, 7.43, 8.14], [5.0, 9.2, 6.57], [9.62, 3.72, 12.29], [9.83, 1.6, 5.57], [12.16, 1.36, 8.24]], "Si": [[3.68, 5.62, 4.47], [0.05, 3.8, 13.76], [14.28, 4.49, 1.51], [12.37, 5.24, 4.33], [2.45, 4.84, 9.37], [5.7, 3.86, 5.57], [8.24, 11.31, 0.55], [11.18, 7.1, 6.25], [9.52, 8.39, 8.32], [7.57, 1.66, 5.73], [6.91, 7.11, 10.33], [7.92, 5.23, 12.29], [8.41, 8.43, 1.05], [6.94, 14.04, 8.05], [8.56, 5.61, 0.6]], "Te": [[2.86, 1.72, 0.66], [7.11, 13.42, 1.32], [13.42, 3.06, 4.93], [3.12, 11.76, 9.22], [10.04, 11.85, 13.93], [13.61, 10.47, 7.56], [2.31, 14.36, 14.43], [4.11, 12.86, 5.14], [0.05, 13.47, 7.24], [11.07, 13.85, 2.54], [4.64, 14.28, 11.75], [4.62, 9.09, 2.54], [4.69, 14.76, 8.92], [12.61, 6.01, 12.15], [1.86, 11.28, 4.97], [0.46, 14.85, 3.0], [14.41, 8.01, 11.32], [13.26, 13.52, 4.26], [0.19, 9.92, 1.17], [2.39, 2.88, 13.28], [12.51, 9.83, 1.61], [2.27, 13.15, 1.88], [0.3, 6.03, 14.93], [9.85, 10.25, 9.99], [1.68, 9.44, 8.89], [3.67, 4.97, 2.05], [3.6, 7.79, 14.18], [0.64, 3.89, 3.52], [3.3, 10.46, 14.75], [1.74, 11.39, 12.64], [10.47, 12.89, 6.46], [13.18, 10.61, 4.76], [7.0, 13.01, 12.24], [12.74, 9.85, 12.47], [0.15, 0.67, 10.7], [9.77, 9.17, 5.94], [1.28, 0.81, 6.52], [5.33, 8.94, 11.01]]}}, "density": {"method": "The volume that VASP's r²SCAN+rVV10 gave after the learned potential's quench.", "known_error": "It was about 4% under the measured density in 32 chalcogenide glasses and films.", "g_per_cm3": 4.33}, "thermal_conductivity": {"method": "Calculated by the harmonic theory of Allen and Feldman, in r²SCAN+rVV10 without spin, by our plane-wave PAW DFT code. That relaxed the cell's atoms again at its volume, to 0.003 eV/Å, and found its force constants by perturbation theory, at 300 eV and Γ. They were interpolated to 4×4×4 wavevectors. The long-ranged forces of the Born charges are left out in this cell, where the filled and empty levels at that k-point, which may be a defect's, lie within 0.5 eV, and the levels there are smeared by 0.05 eV. A mode's diffusivity sums its couplings to the others by the heat flux, and we gave that sum's delta function a Gaussian's standard deviation of 0.37 meV, which is four spacings of the lower half of the modes. The modes have Bose–Einstein statistics, and the structure is frozen at every temperature. Anharmonicity, the long free paths of sound waves, any electrons' heat and a film's interfaces are left out.", "known_error": "It usually reads low, and it failed its check on changes. For about 35 chalcogenide glasses and films at room temperature, it gave a median of about 0.75 of the measured value, and 0.6 to 1.15 for eight in ten. Most bulk selenides read about 0.7, as did Ge₂Sb₂Te₅, the best-measured film, while one laboratory's films and two Te-rich glasses mostly read high. It followed the changes among bulk Ge–Ga–Se glasses, but among like tellurides it did worse than assuming none. Other temperatures are unchecked, and many such glasses soften or crystallise below 600 K.", "at_300_k_w_per_m_k": 0.118, "along_x_y_and_z_at_300_k_w_per_m_k": [0.0954, 0.154, 0.104], "by_temperature_w_per_m_k": {"100 K": 0.109, "150 K": 0.114, "200 K": 0.116, "250 K": 0.117, "300 K": 0.118, "400 K": 0.119, "500 K": 0.119, "600 K": 0.119}}, "run_times": ["r²SCAN+rVV10 relaxation, perturbation theory and Allen–Feldman sums in our DFT code (100 atoms): 2,747 s on 16 vCPUs (AMD EPYC)."]}